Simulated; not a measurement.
{"formula": "MnInF3", "space_group": "Pm-3m", "property": "band gap and magnetic moments under pressure", "method": {"name": "r²SCAN+U (U = 1.7 eV on Mn), from cells of slightly less and more volume with the shape and atoms relaxed, at 0 K", "program": "dft", "known_error": "In our tests of r²SCAN on nine mostly stiff crystals without moments, the gap's dE/d ln V was on average 1.0 eV from the measured one and its dE/dP 7 meV per GPa, though a soft crystal's error per GPa can be many times that, and those tests say nothing of a magnet's slopes."}, "notes": ["The remaining notes are on the crystal's structure and ground state.", "In our tests on five chlorides and bromides, the gap in r²SCAN with a U was up to 1.5 eV too narrow. We have tested no fluoride, whose gap may be several eV too narrow.", "r²SCAN+U can choose the wrong magnetic order, or give one to a crystal that really has none."], "caution": "Some of these results are doubtful; see the notes after them.", "structure": {"cell": {"a": 4.24}, "sites": [["Mn", "1a", 0, 0, 0], ["In", "1b", 0.5, 0.5, 0.5], ["F", "3d", 0.5, 0, 0]], "relaxed_in": "r²SCAN+U (U = 1.7 eV on Mn)", "starting_structure": "a calculated one from the Materials Project"}, "values": {"gap_slope_with_pressure_meV_per_GPa": -48.1, "gap_slope_with_log_volume_eV": 3.53, "least_direct_gap_slope_with_log_volume_eV": null, "log_moment_slope_with_log_volume": 0.07, "hydrostatic_bulk_modulus_GPa": 73.5}, "ground_state": {"method": "r²SCAN+U", "program": "dft", "energy_above_hull_meV_per_atom": 60, "band_gap_eV": 3.25, "magnetic_order": "antiferromagnetic"}, "notes_on_the_results": {"notes": ["With 2% less and more volume (steps of 0.02 in ln V), and the shape and atoms relaxed, in the same magnetic order, the pressure changes by +1.54 and −1.40 GPa, which is a bulk modulus of 73.5 GPa.", "The r²SCAN+U gap changes by −71 meV when squeezed and by +70 meV when stretched, so dE/d ln V is 3.53 eV and dE/dP is −48.1 meV per GPa.", "The least direct gap changes by −61 meV when squeezed and by +35 meV when stretched. Those make no single slope. The squeezed side alone gives a dE/d ln V of 3.03 eV and the stretched side 1.77, and neither counts as a result.", "The integral of the spin density's size, which is 0.97 μB per atom, changes by −0.15% when squeezed and by +0.14% when stretched, so d ln m/d ln V is 0.07.", "The remaining notes are on the crystal's structure and ground state.", "Another structure of this formula, one from the Materials Project in space group R3m, lies 7 meV per atom below the crystal."]}, "run_times": {"this_property": ["r²SCAN+U relaxation in a fixed cell, 3 runs (10 atoms, 7×7×7 k-mesh, spin-polarised, 1 step): 6 to 7 s each on 16 vCPUs (Intel Xeon), summing to 19 s.", "r²SCAN+U single point with band energies, 3 runs (10 atoms, 7×7×7 k-mesh, bands at 24 k-points, spin-polarised): 13 to 15 s each on 4 vCPUs (Intel Xeon), summing to 41 s.", "Together these used 7.8 vCPU-minutes."]}}